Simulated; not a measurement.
{"material": "amorphous Er₂Hf₂O₇ on GaN", "family": "amorphous insulators on GaN and silicon carbide", "design": {"channel": "GaN", "host": "Hf", "guest": "Er", "share": 0.5, "nitrogen": 0}, "what": "one cell of amorphous Er₂Hf₂O₇", "formula": "Er18Hf18O63", "method": "Quenched from the melt with the learned potential PET-MAD, which also gave the vibrations, and relaxed with its cell in r²SCAN (our DFT code). The gap with vibrations is from one snapshot, so its difference from the gap at rest is noisy. A gap is at Γ. It passes over one filled level for every 20 anions, and up to as many empty ones that are spread over fewer than ten atoms. The optical permittivity is from r²SCAN in VASP.", "check_against_measurements": {"summary": "Barriers for holes were compared with 18 photoemission values from three groups, mostly of simple oxides on GaN. A change of insulator within one group's values was 0.63 eV off, against 1.03 eV for predicting no change, but among the metal oxides alone it was hardly better than predicting no change. Barriers for electrons failed the same check (1.6 eV off, no better than no change), and oxynitrides, the interface's own dipole and the other properties are unchecked.", "properties": {"barrier for holes": {"bar": "missed, with an error in a change of 0.63 eV, where 0.5 was allowed and predicting no change gives 1.03", "least_change_taken_as_resolved": "0.65 eV"}}, "failed": {"barrier for electrons": "an error in a change of 1.63 eV, against a bar of 0.50 and 1.60 for predicting no change"}}, "caveats": ["The learned potential treated Er as Y. DFT has Er with its 4f shell in the core, so the edges leave out any 4f levels.", "The hybrid's gaps of these glasses can miss those of real films by about 2 eV either way. Silica's is 9.9 eV against a measured 8.9 (Afanas'ev and Stesmans, 2000), and MgO's barriers on GaN are 2.3 eV for holes and 0.1 for electrons, against a measured 1.2 and 2.8 (Supardan and colleagues, 2019)."], "caution": "Some of these results are doubtful; see the notes after them.", "quench_ps": 14.1, "partly_crystallised": true, "density_g_cm3": 9.015, "optical_permittivity_zz": 3.914, "gap_ev": {"r2scan": 4.627, "hse06": 5.671, "dielectric_dependent_pbe0": 6.465, "dielectric_dependent_pbe0_with_vibrations": 6.265}, "cations": {"Er": {"anions_around": 6.778, "median_bond_angstrom": 2.295}, "Hf": {"anions_around": 6.167, "median_bond_angstrom": 2.09}}, "largest_force_left_ev_angstrom": 0.037, "structure_from_learned_potential": {"lattice_angstrom": [[11.063, 0.0, 0.0], [0.0, 11.063, 0.0], [0.0, 0.0, 11.063]], "sites_fractional": [["Er", 0.3324, 0.2927, 0.5431], ["Er", 0.5612, 0.0583, 0.5104], ["Er", 0.2383, 0.5508, 0.7635], ["Hf", 0.4249, 0.8207, 0.9013], ["Hf", 0.3526, 0.5699, 0.0604], ["O", 0.6235, 0.1164, 0.3246], ["O", 0.4512, 0.1616, 0.6523], ["Er", 0.227, 0.06, 0.0581], ["O", 0.6016, 0.6573, 0.6636], ["O", 0.6933, 0.2012, 0.5678], ["O", 0.275, 0.1722, 0.8908], ["O", 0.3147, 0.2653, 0.1585], ["O", 0.27, 0.918, 0.9172], ["Er", 0.7493, 0.8307, 0.7435], ["O", 0.244, 0.999, 0.5532], ["O", 0.9665, 0.3935, 0.9984], ["O", 0.4414, 0.5845, 0.2289], ["O", 0.0417, 0.5248, 0.8048], ["Hf", 0.5781, 0.3048, 0.6804], ["O", 0.6343, 0.8952, 0.5891], ["Hf", 0.7376, 0.7665, 0.0385], ["O", 0.8291, 0.6377, 0.7516], ["Er", 0.5756, 0.5536, 0.8391], ["O", 0.8259, 0.3796, 0.2007], ["Hf", 0.9317, 0.242, 0.098], ["O", 0.3943, 0.7528, 0.0729], ["Hf", 0.2972, 0.9894, 0.3764], ["Hf", 0.0607, 0.8582, 0.2472], ["O", 0.1257, 0.0267, 0.312], ["O", 0.9191, 0.2788, 0.4854], ["O", 0.6027, 0.257, 0.8564], ["O", 0.967, 0.0492, 0.5187], ["O", 0.2563, 0.4383, 0.9359], ["O", 0.0256, 0.6863, 0.2697], ["O", 0.8421, 0.7039, 0.5239], ["Hf", 0.0555, 0.4009, 0.5385], ["Hf", 0.4673, 0.1898, 0.2349], ["O", 0.4038, 0.8349, 0.7117], ["O", 0.7696, 0.1834, 0.0434], ["O", 0.202, 0.5216, 0.1658], ["Hf", 0.9951, 0.6689, 0.6527], ["O", 0.4415, 0.41, 0.7555], ["O", 0.1345, 0.7359, 0.7593], ["O", 0.4967, 0.4668, 0.0168], ["Er", 0.7855, 0.7261, 0.3328], ["Er", 0.111, 0.3005, 0.8676], ["Hf", 0.6475, 0.0874, 0.9234], ["O", 0.4987, 0.9925, 0.8796], ["Er", 0.6656, 0.3677, 0.0796], ["O", 0.3823, 0.6382, 0.8761], ["O", 0.3841, 0.6441, 0.4819], ["Er", 0.4651, 0.7809, 0.2582], ["O", 0.929, 0.2932, 0.7712], ["O", 0.3297, 0.4284, 0.3902], ["O", 0.1597, 0.2621, 0.4384], ["O", 0.8741, 0.8004, 0.9367], ["O", 0.9127, 0.4913, 0.605], ["Hf", 0.4941, 0.7697, 0.5644], ["Hf", 0.0161, 0.1616, 0.3768], ["Hf", 0.076, 0.9328, 0.5968], ["O", 0.1079, 0.0185, 0.7552], ["O", 0.3746, 0.0224, 0.2055], ["O", 0.2464, 0.8195, 0.3083], ["O", 0.7081, 0.488, 0.4185], ["O", 0.0911, 0.9049, 0.0825], ["Er", 0.7405, 0.2974, 0.3735], ["Hf", 0.506, 0.5116, 0.3865], ["Er", 0.9699, 0.5223, 0.1731], ["O", 0.0714, 0.4715, 0.3668], ["O", 0.7076, 0.9498, 0.0267], ["O", 0.7551, 0.0388, 0.7847], ["O", 0.6118, 0.7467, 0.9066], ["O", 0.1813, 0.3448, 0.6704], ["O", 0.738, 0.4954, 0.9452], ["O", 0.9401, 0.853, 0.6974], ["O", 0.0553, 0.1541, 0.002], ["O", 0.885, 0.8949, 0.279], ["O", 0.7053, 0.4345, 0.7113], ["Er", 0.0565, 0.8683, 0.8826], ["Er", 0.1923, 0.641, 0.4029], ["Er", 0.7449, 0.0145, 0.2056], ["Hf", 0.8721, 0.4638, 0.8225], ["O", 0.1402, 0.5631, 0.58], ["O", 0.5947, 0.6847, 0.4108], ["O", 0.451, 0.9005, 0.4297], ["O", 0.5632, 0.3531, 0.267], ["O", 0.8712, 0.1541, 0.2684], ["O", 0.3929, 0.1507, 0.4072], ["Er", 0.4111, 0.3028, 0.9332], ["Er", 0.8621, 0.1512, 0.6606], ["O", 0.536, 0.188, 0.0678], ["Er", 0.3161, 0.0301, 0.7503], ["O", 0.6538, 0.825, 0.211], ["Hf", 0.7409, 0.5667, 0.5782], ["Hf", 0.2101, 0.3709, 0.2683], ["O", 0.8101, 0.6419, 0.1539], ["O", 0.0812, 0.7779, 0.5054], ["O", 0.0631, 0.2725, 0.2241], ["O", 0.5163, 0.3835, 0.5244]]}, "structure_after_r2scan": {"lattice_angstrom": [[10.877, -0.012, -0.009], [-0.012, 11.261, -0.083], [-0.009, -0.083, 10.875]], "sites_fractional": [["Er", 0.3249, 0.2874, 0.5365], ["Er", 0.5565, 0.0616, 0.5128], ["Er", 0.2331, 0.5429, 0.7695], ["Hf", 0.4203, 0.82, 0.9023], ["Hf", 0.3592, 0.5681, 0.0601], ["O", 0.6194, 0.1189, 0.3257], ["O", 0.4475, 0.1675, 0.6534], ["Er", 0.2089, 0.0729, 0.0511], ["O", 0.5926, 0.6611, 0.6667], ["O", 0.6877, 0.2045, 0.5665], ["O", 0.2716, 0.1772, 0.8885], ["O", 0.3228, 0.2844, 0.1413], ["O", 0.2686, 0.9203, 0.9225], ["Er", 0.757, 0.838, 0.7465], ["O", 0.2584, 0.0088, 0.5574], ["O", 0.0485, 0.3779, 0.0811], ["O", 0.4648, 0.5789, 0.2204], ["O", 0.0435, 0.4994, 0.8396], ["Hf", 0.5718, 0.3118, 0.6795], ["O", 0.6302, 0.8982, 0.5927], ["Hf", 0.7341, 0.7774, 0.0388], ["O", 0.8293, 0.6483, 0.7422], ["Er", 0.5761, 0.555, 0.84], ["O", 0.8292, 0.3759, 0.1968], ["Hf", 0.9428, 0.2328, 0.1146], ["O", 0.3983, 0.7497, 0.0761], ["Hf", 0.3, 0.9864, 0.3732], ["Hf", 0.0629, 0.8572, 0.248], ["O", 0.1087, 0.9941, 0.3714], ["O", 0.9159, 0.2798, 0.4902], ["O", 0.6084, 0.2588, 0.8557], ["O", 0.9547, 0.0583, 0.5385], ["O", 0.2635, 0.4399, 0.9405], ["O", 0.0183, 0.6904, 0.2709], ["O", 0.8513, 0.7033, 0.5091], ["Hf", 0.0534, 0.4039, 0.5321], ["Hf", 0.4601, 0.1951, 0.2315], ["O", 0.3942, 0.8327, 0.7096], ["O", 0.7731, 0.1815, 0.049], ["O", 0.215, 0.5387, 0.18], ["Hf", 0.0007, 0.6789, 0.636], ["O", 0.4403, 0.414, 0.7617], ["O", 0.1243, 0.712, 0.7764], ["O", 0.507, 0.4651, 0.0112], ["Er", 0.7884, 0.7388, 0.3262], ["Er", 0.1083, 0.3103, 0.8772], ["Hf", 0.6462, 0.089, 0.9231], ["O", 0.4999, 0.9887, 0.8727], ["Er", 0.6706, 0.3588, 0.0716], ["O", 0.3826, 0.6377, 0.8732], ["O", 0.3876, 0.6553, 0.4517], ["Er", 0.4641, 0.7657, 0.2656], ["O", 0.9209, 0.2998, 0.7836], ["O", 0.322, 0.4208, 0.3729], ["O", 0.1524, 0.2673, 0.4326], ["O", 0.8703, 0.8131, 0.931], ["O", 0.9141, 0.4991, 0.6039], ["Hf", 0.4929, 0.7737, 0.5652], ["Hf", 0.0146, 0.1532, 0.3895], ["Hf", 0.0824, 0.9416, 0.5831], ["O", 0.1189, 0.0037, 0.752], ["O", 0.3468, 0.0419, 0.2006], ["O", 0.2505, 0.8173, 0.2983], ["O", 0.7008, 0.4712, 0.4254], ["O", 0.0842, 0.917, 0.0841], ["Er", 0.738, 0.2911, 0.3742], ["Hf", 0.5063, 0.5009, 0.3802], ["Er", 0.959, 0.5272, 0.1743], ["O", 0.0562, 0.4642, 0.35], ["O", 0.7, 0.9547, 0.0296], ["O", 0.7588, 0.0383, 0.7849], ["O", 0.6125, 0.7466, 0.9055], ["O", 0.1758, 0.3496, 0.6694], ["O", 0.7532, 0.4846, 0.9431], ["O", 0.9487, 0.8531, 0.6896], ["O", 0.0374, 0.1558, 0.9801], ["O", 0.8832, 0.9018, 0.2766], ["O", 0.6954, 0.447, 0.7004], ["Er", 0.0608, 0.8652, 0.8777], ["Er", 0.194, 0.6345, 0.3862], ["Er", 0.7403, 0.0178, 0.2088], ["Hf", 0.8687, 0.4731, 0.801], ["O", 0.1445, 0.5624, 0.5711], ["O", 0.613, 0.6753, 0.423], ["O", 0.4553, 0.9016, 0.4235], ["O", 0.5654, 0.349, 0.2626], ["O", 0.8691, 0.1555, 0.278], ["O", 0.3928, 0.1492, 0.4071], ["Er", 0.4106, 0.3049, 0.9357], ["Er", 0.8529, 0.1618, 0.6694], ["O", 0.5345, 0.1847, 0.0641], ["Er", 0.321, 0.0319, 0.7545], ["O", 0.6483, 0.8326, 0.2171], ["Hf", 0.7321, 0.582, 0.5671], ["Hf", 0.1936, 0.3661, 0.2464], ["O", 0.8022, 0.6488, 0.1497], ["O", 0.0965, 0.7785, 0.5054], ["O", 0.0979, 0.1928, 0.2194], ["O", 0.4983, 0.3825, 0.5239]]}, "notes_on_the_results": {"known_limit": "Against 12 measured cases on GaN and SiC, ten of this method's conduction edges were within about 0.8 eV, as often high as low. MgO's was about 3 eV too low, and that of an oxide of Al and Ti 1.5 eV too high. So a change in the barrier for electrons between insulators was no better than predicting none. Where our DFT code holds a lanthanide's 4f shell in the core, it uses pslibrary's PAW files with an added f projector. That projector was set by agreement with VASP, so a repeat in VASP isn't wholly independent. "}, "run_times": ["r²SCAN and HSE06 on the channel's crystal in our DFT code (4 atoms): 11 s on 16 vCPUs (Intel Xeon).", "melt, quench and vibrations of the glass with PET-MAD, 6 runs (99 atoms): 1,912 to 2,862 s each on 4 vCPUs (AMD EPYC).", "r²SCAN relaxation of the glass in our DFT code, 6 runs (99 atoms): 216 to 618 s each on 16 vCPUs (AMD EPYC, Intel Xeon).", "levels of the glass in our DFT code, once with HSE06 and twice with dielectric-dependent PBE0, 6 runs (99 atoms): 342 to 665 s each on 16 vCPUs (AMD EPYC, Intel Xeon).", "melt and quench of the insulator on the channel with PET-MAD, 10 runs (276 atoms): 792 to 3,692 s each on 16 vCPUs (AMD EPYC).", "r²SCAN relaxation of the stack in our DFT code, 10 runs (366 atoms): 374 to 838 s each on 16 vCPUs (AMD EPYC, Intel Xeon)."]}